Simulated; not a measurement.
{"formula": "RuO2", "space_group": "P4_2/mnm", "property": "Bader charges", "method": {"name": "r²SCAN, with Bader's analysis of the density", "program": "our DFT code", "known_error": "In our tests on over 100 crystals, our DFT code's and VASP's mean charges of an element differed by 0.01 e in the median, and by about 0.3 e at most, in perchlorates, where our DFT code's match a calculation with all the electrons."}, "notes": ["A Bader charge is not an oxidation state: in a salt it's usually smaller, and in an alloy it also counts how the atoms share the space.", "Our own script averages the atoms' charges, and gives any maximum of the density on a bond between two like atoms of a non-metal or metalloid to those atoms.", "Electrons between the atoms, as in an electride, count as an atom's unless the density has a maximum there.", "The remaining notes are on the crystal's structure and ground state.", "Without a U, r²SCAN can turn an insulating oxide or halide with moments into a metal.", "r²SCAN can give a metal moments that are too large, or that the real one lacks, and can choose the wrong order."], "caution": "The crystal's structure or ground state is in some doubt; see the notes after the results.", "structure": {"cell": {"a": 4.497, "c": 3.11}, "sites": [["Ru", "2a", 0, 0, 0], ["O", "4f", 0.3045, 0.3045, 0]], "relaxed_in": "r²SCAN", "starting_structure": "a measured one from the Crystallography Open Database"}, "values": {"mean_charges_e": {"Ru": 1.89, "O": -0.94}, "mean_basin_volumes_Å3": {"Ru": 10.7, "O": 10.4}}, "ground_state": {"method": "r²SCAN", "program": "our DFT code", "energy_above_hull_meV_per_atom": 0, "magnetic_order": "antiferromagnetic"}, "notes_on_the_results": {"notes": ["The remaining notes are on the crystal's structure and ground state.", "The ground state leaves out spin–orbit coupling, which is strong on Ru, and can change or remove the moments, and with them the order and any gap."]}, "run_times": {"this_property": ["Our DFT code, r²SCAN single point with Bader charges (6 atoms, 1,408 k-points, spin-polarised): 67 s on 4 vCPUs (AMD EPYC)."]}}